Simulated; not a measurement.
{"formula": "AgCuO2", "space_group": "C2/m", "property": "effective masses", "method": {"name": "HSE06 with spin–orbit coupling and without phonons, as the bare bands' conductivity masses, averaged over each edge's carriers at 300 K", "program": "dft"}, "notes": ["Coordinates of k are in the reciprocal axes of the conventional cell.", "The remaining notes are on the crystal's structure and ground state.", "A real form can lie above another if it is made at high pressure or temperature. DFT can also misrank two forms, as r²SCAN puts rutile above anatase, and hcp Co above bcc.", "r²SCAN binds monovalent Cu in oxides too weakly against divalent Cu and the metal, by about 0.1 eV for each Cu atom in our test against measurement. So it makes Cu₂O unstable against CuO and Cu, though the real one is stable."], "caution": "Some of these results are doubtful; see the notes after them.", "values": {"electron_mass_mₑ": 1.1, "electron_mass_in_the_lightest_direction_mₑ": 0.72, "electron_mass_in_the_heaviest_direction_mₑ": 5.9, "electron_density_of_states_mass_mₑ": 3.1, "effective_density_of_conduction_states_at_300_K_per_cm3": 1.4e+20, "hole_mass_mₑ": 1.2, "hole_mass_in_the_lightest_direction_mₑ": 0.56, "hole_mass_in_the_heaviest_direction_mₑ": 5.8, "hole_density_of_states_mass_mₑ": 4.4, "effective_density_of_valence_states_at_300_K_per_cm3": 2.3e+20}, "structure": {"cell": {"a": 6.18, "b": 2.781, "c": 5.909, "beta": 108.84}, "sites": [["Ag", "2a", 0, 0, 0], ["Cu", "2d", 0, 0.5, 0.5], ["O", "4i", 0.1324, 0, 0.7047]], "relaxed_in": "r²SCAN", "starting_structure": "a measured one from the Crystallography Open Database"}, "ground_state": {"method": "r²SCAN", "program": "dft", "energy_above_hull_meV_per_atom": 28, "magnetic_order": "none"}, "notes_on_the_results": {"notes": ["Electrons at 300 K, from the DFT code's levels in HSE06, with spin–orbit coupling. The sums are on a k-mesh of 8,704 points, which is filled where there are carriers. HSE06's levels were found at 394 distinct points, and give a gap of 0.82 eV. The electrons lie in two valleys near k = (0, 0.32, 0.5).", "Over all their valleys, the conductivity mass is 0.72 mₑ along b, 0.92 at 7° from the normal to the ab plane and 5.86 at 7° from a, with a harmonic mean of 1.14. The density-of-states mass is 3.10 mₑ, and so the complexity factor is 4.5, which is that mass over the conductivity mass's harmonic mean in all three directions, both unrounded, to the power 3/2. Among the calculated states within 0.1 eV of the edge, the next band lies at least 4.41 eV higher at the same wavevector.", "Holes at 300 K, from the DFT code's levels in HSE06, with spin–orbit coupling. The sums are on a k-mesh of 8,000 points, which is filled where there are carriers. HSE06's levels were found at 534 distinct points, and give a gap of 0.88 eV. The holes lie in two valleys at the zone-boundary point k = (0.5, 0.5, −0.5). Another maximum is 0.16 eV further from the gap, in two valleys near k = (0.84, 0, −0.34).", "Over all their valleys, the conductivity mass is 0.56 mₑ along b, 2.05 at 31° from a and 5.85 at 31° from the normal to the ab plane, with a harmonic mean of 1.22. The density-of-states mass is 4.42 mₑ, and so the complexity factor is 6.9, which is that mass over the conductivity mass's harmonic mean in all three directions, both unrounded, to the power 3/2. Among the calculated states within 0.1 eV of the edge and the valleys within 0.2 eV, the next band lies at least 1.63 eV lower at the same wavevector.", "HSE06 can misplace one valley against another by 0.1 eV. The assured values, the least that are left with any one moved that far, though none beyond 0.2 eV is moved towards the edge, are 4.42 mₑ for the density-of-states mass and 6.8 for the complexity factor. With such a move either way, of the farther valleys too, or with none, the conductivity mass is estimated at 0.56 to 0.57 mₑ in whichever direction is then lightest, and 4.71 to 5.88 in the heaviest.", "The remaining notes are on the crystal's structure and ground state.", "The crystal lies 28 meV per atom above another structure of this formula, in space group P6_3/mmc.", "The ground state's bands, in r²SCAN, touch or overlap only slightly, and that functional can close a real gap."], "on_the_method": {"known_error": "We have no test on so narrow a gap, and in our tests on 15 crystals without moments and with gaps over 1 eV, HSE06's electron masses were typically 10% from the measured ones, while holes' are less sure."}}, "run_times": {"this_property": ["HSE06 single point with band energies (4 atoms, 300 k-points, bands at 6 k-points): 46 s on 16 vCPUs (AMD EPYC).", "HSE06 single point (4 atoms, 300 k-points): 13 s on 16 vCPUs (AMD EPYC).", "r²SCAN single point with band energies, 2 runs (4 atoms, 147 k-points, bands at 232 k-points): 6 s each on 4 vCPUs (AMD EPYC).", "HSE06+SOC single point with band energies, 33 runs (4 atoms, 144 k-points): from 55 s (bands at 1 k-point) to 9.8 min (bands at 34 k-points) on 16 vCPUs, summing to 2.9 h.", "Together these used 47 vCPU-hours."]}}